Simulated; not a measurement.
{"formula": "Sr3Sc(BO3)3", "space_group": "R-3", "property": "Raman spectrum", "method": {"name": "harmonic modes at Γ, from force constants, Born charges and Raman tensors by perturbation theory in r²SCAN, with Placzek's formula for a powder's areas at 532 nm and 300 K, off resonance", "program": "The DFT code, with our own scripts for the modes, their symmetries and their areas", "known_error": "In our tests on 40 insulators, half of 110 measured Raman lines were met within 1.4%, and nine in ten within 7%; the line of largest area was the one that is measured strongest in 8 of 10 crystals (whose spectra we took from memory), and no efficiency was set against a measured one."}, "notes": ["Strongest means of largest area. Widths aren't calculated, and a narrow line may stand taller.", "Only a few kinds of bond are examined in naming a mode's motion, so it may also stretch others.", "The remaining notes are on the crystal's structure and ground state.", "The gap in r²SCAN is typically 20 to 30% too narrow, by our tests."], "values": {"lines_allowed_by_symmetry": 30, "strongest_line_cm-1": 324, "strongest_line_percent_of_area": 22, "strongest_line_efficiency_1e-9_per_cm_per_sr": 29, "total_efficiency_1e-9_per_cm_per_sr": 130, "lines": [{"frequency_cm-1": 99, "symmetry": "Ag", "area_percent_of_strongest": 1, "kinetic_energy_and_motion": "Sr 95%"}, {"frequency_cm-1": 106, "symmetry": "Eg", "area_percent_of_strongest": 8, "kinetic_energy_and_motion": "Sr 96%"}, {"frequency_cm-1": 115, "symmetry": "Ag", "area_percent_of_strongest": 1, "kinetic_energy_and_motion": "Sr 81%, O 18%"}, {"frequency_cm-1": 133, "symmetry": "Eg", "area_percent_of_strongest": 5, "kinetic_energy_and_motion": "Sr 86%"}, {"frequency_cm-1": 140, "symmetry": "Ag", "area_percent_of_strongest": 20, "kinetic_energy_and_motion": "O 84%"}, {"frequency_cm-1": 156, "symmetry": "Ag", "area_percent_of_strongest": 3, "kinetic_energy_and_motion": "Sr 93%"}, {"frequency_cm-1": 162, "symmetry": "Eg", "area_percent_of_strongest": 12, "kinetic_energy_and_motion": "Sr 80%, O 18%"}, {"frequency_cm-1": 192, "symmetry": "Eg", "area_percent_of_strongest": 1, "kinetic_energy_and_motion": "O 74%, Sr 19%"}, {"frequency_cm-1": 197, "symmetry": "Ag", "area_percent_of_strongest": 2, "kinetic_energy_and_motion": "O 81%; shifts BO₃ groups"}, {"frequency_cm-1": 207, "symmetry": "Eg", "area_percent_of_strongest": 35, "kinetic_energy_and_motion": "O 87%; shifts BO₃ groups"}, {"frequency_cm-1": 235, "symmetry": "Eg", "area_percent_of_strongest": 21, "kinetic_energy_and_motion": "O 83%"}, {"frequency_cm-1": 246, "symmetry": "Ag", "area_percent_of_strongest": 8, "kinetic_energy_and_motion": "O 86%"}, {"frequency_cm-1": 271, "symmetry": "Ag", "area_percent_of_strongest": 9, "kinetic_energy_and_motion": "O 83%; shifts BO₃ groups"}, {"frequency_cm-1": 285, "symmetry": "Eg", "area_percent_of_strongest": 28, "kinetic_energy_and_motion": "O 86%; shifts BO₃ groups"}, {"frequency_cm-1": 305, "symmetry": "Eg", "area_percent_of_strongest": 17, "kinetic_energy_and_motion": "O 86%; shifts BO₃ groups"}, {"frequency_cm-1": 324, "symmetry": "Eg", "area_percent_of_strongest": 100, "kinetic_energy_and_motion": "O 95%; turns BO₃ groups"}, {"frequency_cm-1": 356, "symmetry": "Ag", "area_percent_of_strongest": 30, "kinetic_energy_and_motion": "O 90%"}, {"frequency_cm-1": 435, "symmetry": "Ag", "area_percent_of_strongest": 16, "kinetic_energy_and_motion": "O 90%; turns BO₃ groups"}, {"frequency_cm-1": 576, "symmetry": "Eg", "area_percent_of_strongest": 7, "kinetic_energy_and_motion": "O 90%; bends BO₃ groups"}, {"frequency_cm-1": 587, "symmetry": "Ag", "area_percent_of_strongest": 10, "kinetic_energy_and_motion": "O 91%; bends BO₃ groups"}, {"frequency_cm-1": 610, "symmetry": "Eg", "area_percent_of_strongest": 3, "kinetic_energy_and_motion": "O 90%; bends BO₃ groups"}, {"frequency_cm-1": 613, "symmetry": "Ag", "area_percent_of_strongest": 12, "kinetic_energy_and_motion": "O 88%; bends BO₃ groups"}, {"frequency_cm-1": 764, "symmetry": "Eg", "area_percent_of_strongest": 3, "kinetic_energy_and_motion": "B 77%, O 23%; bends BO₃ groups"}, {"frequency_cm-1": 769, "symmetry": "Ag", "area_percent_of_strongest": 3, "kinetic_energy_and_motion": "B 75%, O 25%; bends BO₃ groups"}, {"frequency_cm-1": 936, "symmetry": "Eg", "area_percent_of_strongest": 4, "kinetic_energy_and_motion": "O 99%; stretches B–O symmetrically"}, {"frequency_cm-1": 946, "symmetry": "Ag", "area_percent_of_strongest": 42, "kinetic_energy_and_motion": "O 99%; stretches B–O symmetrically"}, {"frequency_cm-1": 1199, "symmetry": "Eg", "area_percent_of_strongest": 36, "kinetic_energy_and_motion": "B 75%, O 25%; stretches B–O antisymmetrically"}, {"frequency_cm-1": 1292, "symmetry": "Eg", "area_percent_of_strongest": 9, "kinetic_energy_and_motion": "B 73%, O 27%; stretches B–O antisymmetrically"}, {"frequency_cm-1": 1298, "symmetry": "Ag", "area_percent_of_strongest": "<1", "kinetic_energy_and_motion": "B 72%, O 28%; stretches B–O antisymmetrically"}, {"frequency_cm-1": 1317, "symmetry": "Ag", "area_percent_of_strongest": 10, "kinetic_energy_and_motion": "B 70%, O 30%; stretches B–O antisymmetrically"}], "optical_modes_by_where_symmetry_allows_them": {"Raman": "15Ag + 15Eg", "infrared": "16Au + 16Eu"}, "mean_electronic_permittivity": 3.15}, "structure": {"cell": {"a": 12.119, "c": 9.193}, "sites": [["Sr", "18f", 0.0404, 0.4709, 0.3088], ["Sc", "3a", 0, 0, 0], ["Sc", "3b", 0, 0, 0.5], ["B", "18f", 0.0569, 0.1931, 0.2333], ["O", "18f", 0.006, 0.2646, 0.1857], ["O", "18f", 0.0338, 0.8788, 0.1394], ["O", "18f", 0.0526, 0.1645, 0.3799]], "relaxed_in": "r²SCAN", "starting_structure": "a measured one from the Crystallography Open Database"}, "ground_state": {"method": "r²SCAN", "program": "dft", "energy_above_hull_meV_per_atom": 0, "magnetic_order": "none"}, "notes_on_the_results": {"notes": ["For the three strongest lines, the sites with at least 15% of the kinetic energy are: O2 (83%) in the Eg line at 324 cm⁻¹; O3 (39%), O2 (31%) and O1 (28%) in the Ag line at 946 cm⁻¹; B (75%) in the Eg line at 1199 cm⁻¹. An element's sites are numbered in the structure's order.", "A separate calculation of its harmonic spectrum, by frozen waves, found no imaginary mode at its own wavevectors."]}, "run_times": {"this_property": ["r²SCAN DFPT Γ-point phonons, permittivity and Born charges with their ground state (32 atoms, 3×3×3 k-mesh, further k-points of its own for the field's response): 46 s on 16 vCPUs (AMD EPYC).", "r²SCAN DFPT Raman tensors and χ⁽²⁾ with their ground state (32 atoms, 2×2×2 k-mesh, 3×3×3 k-mesh for the density and further k-points of its own for the field's response): 66 s on 16 vCPUs (AMD EPYC).", "Together these used 30 vCPU-minutes."]}}